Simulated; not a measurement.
{"formula": "K2Cu3Zn(PO4)3F", "space_group": "P2_1/m", "property": "band gap and magnetic moments under pressure", "method": {"name": "r²SCAN, from cells of slightly less and more volume with the shape and atoms relaxed, at 0 K", "program": "dft", "known_error": "In our tests of r²SCAN on nine mostly stiff crystals without moments, the gap's dE/d ln V was on average 1.0 eV from the measured one and its dE/dP 7 meV per GPa, though a soft crystal's error per GPa can be many times that, and those tests say nothing of a magnet's slopes."}, "notes": ["The remaining notes are on the crystal's structure and ground state.", "r²SCAN can choose the wrong magnetic order, or give one to a crystal that really has none."], "caution": "Some of these results are doubtful; see the notes after them.", "structure": {"cell": {"a": 4.885, "b": 14.414, "c": 7.898, "beta": 90.09}, "sites": [["K", "2a", 0, 0, 0], ["K", "2e", 0.0523, 0.25, 0.3642], ["Cu", "2c", 0, 0, 0.5], ["Cu", "4f", 0.4315, 0.637, 0.3555], ["Zn", "2e", 0.5315, 0.25, 0.0475], ["P", "2e", 0.0267, 0.25, 0.8226], ["P", "4f", 0.4977, 0.5669, 0.7045], ["O", "2e", 0.3452, 0.25, 0.8283], ["O", "2e", 0.9197, 0.25, 1.0061], ["O", "4f", 0.064, 0.662, 0.2726], ["O", "4f", 0.1916, 0.5768, 0.6594], ["O", "4f", 0.331, 0.0791, 0.4637], ["O", "4f", 0.4158, 0.1408, 0.1694], ["O", "4f", 0.4405, 0.5285, 0.2184], ["F", "2e", 0.5609, 0.25, 0.5124]], "relaxed_in": "r²SCAN", "starting_structure": "a measured one from the Crystallography Open Database"}, "values": {"gap_slope_with_pressure_meV_per_GPa": -11.4, "gap_slope_with_log_volume_eV": 0.5, "least_direct_gap_slope_with_log_volume_eV": 0.48, "log_moment_slope_with_log_volume": 0.0, "hydrostatic_bulk_modulus_GPa": 43.9}, "ground_state": {"method": "r²SCAN", "program": "dft", "energy_above_hull_meV_per_atom": 0, "band_gap_eV": 1.71, "magnetic_order": "antiferromagnetic"}, "notes_on_the_results": {"notes": ["With 2% less and more volume (steps of 0.02 in ln V), and the shape and atoms relaxed, in the same magnetic order, the pressure changes by +0.97 and −0.79 GPa, which is a bulk modulus of 43.9 GPa. Each 1% of volume changes a by 0.16%, b by 0.35% and c by 0.49%, and the angles too.", "The r²SCAN gap changes by −13 meV when squeezed and by +7 meV when stretched, so dE/d ln V is 0.50 eV and dE/dP is −11.4 meV per GPa. The two sides differ, so that slope is rough.", "The least direct gap changes by −13 meV when squeezed and by +7 meV when stretched, so its dE/d ln V is 0.48 eV and its dE/dP is −10.9 meV per GPa. The two sides differ, so that slope is rough.", "The integral of the spin density's size, which is 0.14 μB per atom, changes by −0.01% when squeezed and by −0.01% when stretched, so d ln m/d ln V is 0.00.", "A slope of under 1 eV in the volume is within the method's error, so even its sign is unsure.", "The remaining notes are on the crystal's structure and ground state.", "Without a U, the gap in r²SCAN of a compound with moments on an open d shell can be several times too narrow."]}, "run_times": {"this_property": ["r²SCAN relaxation in a fixed cell, 7 runs (44 atoms, 72 k-points, spin-polarised): from 86 s (3 steps) to 7.0 min (4 steps) on 16 vCPUs, summing to 33 min.", "r²SCAN single point with band energies, 3 runs (44 atoms, 72 k-points, spin-polarised): from 1.9 min (bands at 44 k-points) to 2.6 min (bands at 36 k-points) on 16 vCPUs (Intel Xeon), summing to 6.5 min.", "Together these used 10 vCPU-hours."]}}